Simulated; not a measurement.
{"formula": "Cu2AlS3", "space_group": "Imm2", "property": "surface energy and work function", "of": {"face": "(0 3 1)", "terminations": ["3 S, with Cu2Al at 0.76 Å beneath it as cut", "Cu2Al, with 3 S at 0.76 Å beneath it as cut"]}, "method": {"name": "r²SCAN on a slab", "program": "dft", "known_error": "In our r²SCAN tests, work functions were 0.2 eV too low on average and up to 0.7 (37 faces of 16 crystals), and five elements' mean surface energies within 21% of measurement; compounds' are untested."}, "notes": ["The surface stress is rough: in our test on one face of a metal, it went from 0.8 to 1.9 N/m with the mesh and the thickness.", "The cut breaks 5.6 Cu–S (2.27 to 2.34 Å) and 2.8 Al–S (2.25 Å) bonds per nm², for the two new faces together.", "The slab's two sides differ, so its energy and stress are their means, and any pair of numbers is in the order of the terminations.", "The slab is bare and stoichiometric. A learned potential (PET-OMat) chose its cut and starting positions, from which r²SCAN relaxed it, with its middle held. A reconstruction may have been missed, and no other thickness was tried."], "caution": "Some of these results are doubtful; see the notes after them.", "values": {"mean_surface_energy_J_per_m2": 0.64, "work_function_eV": [6.48, 5.06], "mean_tensile_surface_stress_averaged_over_directions_N_per_m": -0.2, "outer_atoms_move_out_from_slab_middle_A": [{"S": {"least": -0.22, "greatest": 0.03}}, {"Cu": -0.74, "Al": -1.52}]}, "structure": {"cell": {"a": 3.652, "b": 11.151, "c": 5.334}, "sites": [["Cu", "4d", 0, 0.3305, 0], ["Al", "2a", 0, 0, 0.016], ["S", "2b", 0, 0.5, 0.2587], ["S", "4d", 0, 0.1669, 0.2526]], "relaxed_in": "r²SCAN", "starting_structure": "a calculated one from the Alexandria database", "slab": {"atoms": 30, "thickness_A": 15.2, "surface_cell": {"a": 3.65, "b": 9.92, "gamma": 79.4}}}, "ground_state": {"method": "r²SCAN", "program": "dft", "energy_above_hull_meV_per_atom": 4, "magnetic_order": "none"}, "notes_on_the_results": {"notes": ["Relaxing moves Al atoms by up to 1.5 Å, so the values are of a face that has rearranged, and may no longer end as it was cut.", "Another cut of this face gives 0.74 J/m², as the mean of its two sides."]}, "run_times": {"this_property": ["The learned potential PET-OMat, first guess at the structure, which DFT may not use (6 atoms): 10 s on 4 vCPUs (AMD EPYC).", "The learned potential PET-OMat, screening and relaxations of candidate slabs, 3 runs (at most 112 atoms): from 33 s (1 face) to 3.1 min (14 faces) on 16 vCPUs (AMD EPYC), summing to 4.7 min.", "r²SCAN relaxation in a fixed cell, 5 runs (cell with vacuum): from 29 s (18 atoms, 70 k-points, 4 steps) to 4.6 min (60 atoms, 20 k-points, 5 steps) on 16 vCPUs (Intel Xeon), summing to 9.3 min.", "r²SCAN single point, 9 runs: from 28 s (6 atoms, 1,980 k-points) to 3.6 min (60 atoms, 48 k-points, cell with vacuum) on 16 vCPUs, summing to 12 min.", "Together these used 7.0 vCPU-hours.", "These runs were for 5 cuts of its faces together."]}}